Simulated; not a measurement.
{"material": "amorphous SiO₂/largely crystalline HfO₂ with an oxide layer of Ag, at 10.9×10¹⁴ cations/cm²", "family": "thinner and thicker dipole layers between amorphous silica and largely crystalline hafnia", "design": {"dopant": "Ag", "codopant": null, "share": 50, "cations": 12}, "added_cations_1e14_per_cm2": {"Ag": 10.88}, "method": "Learned potentials made this structure. NEP89 quenched the two films, and PET-MAD relaxed them, and then, with every mass set to 25 u, melted the middle of the stack at 5000 K, held it at 3200 K for 4.5 ps, cooled it to 1400 K in 9 ps and then to 100 K, and relaxed it. r²SCAN at 500 eV (PAW, Γ point, dipole correction) then relaxed it for up to 12 steps, towards 0.12 eV/Å. Atoms tagged 0 stayed where the potentials put them, and those tagged 2 moved as one body. The undoped stacks' and crystalline oxides' values were calculated beforehand in the DFT code, with the same PAW files. A threshold shift is the vacuum step of a blank, which is the same stack with a layer of HfO₂, less this stack's. The blank's layer has as many cations as this one. What HSE06 adds to the blank is taken from a blank with eight. No cell was tested for whether bonds still join the silica to the hafnia.", "check_against_measurements": "At this dose the method failed its check. With La, Al and Y, mean shifts from the blank were 0.37 V off, where predicting no shift gives 0.29, though the three came out in the measured order. From the stack with no layer, which wasn't the check's zero, they were 0.20 V off. The measured values were interpolated or scaled from other doses, and the other elements and quantities are unchecked at this one. No measured shift was compared for Ag.", "limits": "There is no silicon channel, gate metal or fixed charge, and the layer was put at the interface by hand. The potentials have no explicit long-range electrostatics. PET-MAD's energies favour large dipoles more than r²SCAN's do, so it probably exaggerates differences between layers. The slab's free faces can set its gap. The melt's height is fixed by an assumed volume for each oxide, which the added thickness mostly repeats.", "note": "This is one small glass. Its step scatters from glass to glass by 0.6 to 1.2 V, depending on the layer, so only the mean of many is a prediction. A state's shares are as the DFT code divides it among the atoms, and another division would give other shares.", "zero_of_the_shifts": "The blank only adds HfO₂ to HfO₂, which should shift nothing, yet its vacuum step lies 0.41 ± 0.05 V from that of the stack with no layer, for an unknown cause. So the zero of these shifts is unsure by about that much, and those from the blank were mostly more negative than the measured ones.", "threshold_shift_of_all_cells_V": {"mean": -1.134, "standard_error": 0.082, "cells": 111, "mean_from_the_stack_with_no_layer": -0.73}, "r2SCAN": {"vacuum_step_hafnia_less_silica_eV": -1.303, "slab_gap_eV": 0.306, "highest_filled_state_shares": {"Si": 0.0, "O": 0.42, "Hf": 0.02, "Ag": 0.56}, "lowest_empty_state_shares": {"Si": 0.0, "O": 0.52, "Hf": 0.02, "Ag": 0.46}, "threshold_shift_V": -0.281, "largest_force_left_eV_per_angstrom": 0.417, "dopants": {"Ag": {"effective_coordination_number": 2.21, "oxygen_bond_angstrom": 2.198, "share_of_its_oxygens_on_Si": 0.38, "share_of_its_oxygens_on_Hf": 0.62}}, "Si_O_Si_bridges": 44, "oxygens_on_one_Si": 8, "O_O_bonds": 0}, "structure_from_the_learned_potentials": {"cell_angstrom": [10.5, 10.5, 30.0], "elements": "Si Si O O O O O Si O O Si O O O Si O O O Si O O Si Si O O O O Si O O O O Si O Si O Si O Si O O O O O Si O Si Si Si O O Si Si O O O O O O Si O O O O O Si O Si Si O Si O O O O Hf O Hf Hf Hf O O O O O O Hf Hf Hf O O O Hf Hf Hf O O O O O Hf O O O O Hf Hf O O Hf O Hf O O O Hf Hf O O O Hf Hf O O Hf O Hf Hf O Hf O Hf O O O O O O O O O O O O Ag O Ag Ag O Ag Ag Ag O O Ag Ag Ag Ag Ag Ag O O", "tags": "000111010100000011001001000110110001111011011111100000000101101100010110222122122112112112122112112122221111222212121212121111222122111111112222111111111111111111", "positions_angstrom": [[7.484, 8.54, 6.459], [7.099, 0.85, 6.447], [1.597, 6.34, 6.116], [3.784, 0.815, 14.931], [5.428, 4.82, 12.405], [7.867, 0.557, 11.796], [4.735, 9.194, 9.125], [3.584, 10.351, 11.408], [6.748, 2.186, 5.581], [0.009, 0.537, 11.286], [2.865, 2.581, 6.584], [6.34, 3.605, 7.691], [8.898, 7.745, 6.505], [1.711, 3.65, 6.147], [1.023, 4.974, 6.758], [5.766, 0.5, 7.347], [3.144, 6.011, 12.711], [6.061, 2.429, 11.475], [5.43, 6.338, 6.222], [4.28, 2.982, 5.944], [3.638, 1.095, 10.353], [6.027, 9.98, 8.597], [9.657, 0.68, 8.277], [9.714, 2.879, 11.579], [5.428, 6.012, 7.837], [2.886, 7.628, 8.073], [1.308, 4.886, 8.36], [4.347, 5.317, 13.56], [1.636, 6.403, 10.57], [9.919, 5.189, 6.566], [6.55, 0.463, 9.725], [8.682, 4.877, 12.875], [6.574, 5.019, 8.474], [10.076, 2.051, 9.072], [5.82, 3.424, 6.15], [1.631, 2.643, 10.492], [6.357, 0.856, 11.269], [5.195, 10.353, 11.874], [1.629, 6.153, 12.223], [6.456, 7.503, 5.793], [1.218, 0.006, 14.872], [9.873, 5.169, 10.381], [7.07, 8.876, 8.007], [0.732, 7.234, 12.966], [5.482, 3.906, 11.091], [6.456, 4.724, 10.05], [9.881, 4.447, 11.885], [2.724, 10.268, 14.33], [9.1, 10.209, 11.059], [3.097, 2.569, 8.183], [2.08, 8.963, 5.987], [1.762, 10.338, 6.818], [2.645, 7.499, 6.469], [8.332, 1.097, 7.467], [2.472, 10.2, 8.261], [7.482, 9.965, 5.647], [10.321, 6.966, 8.517], [2.86, 9.09, 10.604], [4.007, 6.961, 5.779], [0.575, 5.858, 9.489], [2.684, 0.072, 12.703], [2.395, 1.121, 6.063], [9.189, 10.087, 9.418], [4.044, 3.694, 10.362], [0.201, 0.15, 7.147], [9.241, 6.435, 7.396], [7.943, 5.784, 8.087], [0.157, 2.022, 10.609], [3.154, 8.936, 8.995], [8.98, 8.831, 11.873], [3.089, 2.511, 9.804], [5.884, 4.93, 5.495], [5.656, 4.226, 22.489], [5.659, 7.727, 22.482], [8.184, 0.733, 22.683], [0.229, 7.738, 20.425], [8.181, 7.731, 22.68], [4.4, 0.726, 24.066], [5.934, 0.744, 20.316], [9.65, 4.229, 24.078], [2.93, 7.723, 22.673], [4.0, 4.585, 19.462], [6.45, 5.999, 20.8], [0.409, 0.739, 22.485], [6.196, 8.717, 15.532], [1.628, 5.993, 20.851], [4.401, 4.224, 24.072], [8.289, 2.43, 18.451], [2.907, 9.326, 19.016], [5.69, 2.478, 24.446], [7.034, 4.011, 18.77], [0.406, 4.227, 22.495], [9.65, 7.73, 24.067], [4.327, 7.852, 15.856], [0.29, 4.319, 20.394], [3.25, 2.472, 24.501], [1.363, 7.752, 18.698], [1.475, 4.295, 18.759], [0.442, 9.481, 24.429], [6.319, 2.364, 15.633], [1.818, 9.477, 22.962], [0.408, 7.725, 22.484], [2.934, 0.73, 22.676], [3.251, 9.474, 24.487], [9.696, 9.409, 20.284], [0.282, 0.678, 20.185], [5.781, 4.084, 20.291], [6.65, 7.926, 18.506], [8.5, 5.985, 24.5], [9.653, 0.731, 24.07], [5.661, 0.737, 22.487], [1.814, 2.477, 22.975], [3.844, 7.448, 19.667], [5.69, 9.478, 24.434], [4.532, 2.229, 20.137], [7.066, 5.979, 22.971], [2.884, 2.702, 19.122], [8.182, 4.23, 22.692], [9.677, 5.994, 20.104], [3.252, 5.98, 24.498], [5.723, 7.91, 20.25], [7.069, 9.481, 22.97], [1.58, 2.544, 20.84], [5.002, 6.373, 14.558], [4.399, 2.548, 15.565], [6.966, 2.465, 20.912], [4.399, 7.724, 24.061], [1.814, 5.974, 22.974], [8.503, 9.48, 24.498], [2.75, 6.015, 18.762], [0.44, 5.981, 24.446], [7.066, 2.481, 22.977], [6.895, 9.488, 20.903], [9.646, 0.677, 18.401], [9.657, 2.661, 19.976], [4.55, 9.817, 19.993], [3.213, 8.739, 14.518], [3.393, 6.416, 16.982], [1.952, 0.735, 18.954], [1.644, 9.425, 20.832], [8.502, 2.479, 24.505], [5.69, 5.978, 24.438], [0.442, 2.476, 24.449], [2.93, 4.226, 22.689], [8.287, 6.827, 12.061], [3.865, 3.974, 14.322], [0.06, 9.325, 13.507], [8.242, 9.423, 18.37], [0.867, 4.713, 12.476], [0.191, 0.299, 16.645], [9.827, 6.741, 14.515], [7.782, 3.585, 14.555], [6.845, 0.995, 18.549], [9.014, 3.069, 16.787], [10.387, 7.605, 17.059], [6.5, 0.246, 16.25], [7.463, 8.965, 13.747], [7.975, 6.164, 18.716], [7.802, 7.467, 16.218], [9.241, 5.098, 16.525], [3.683, 9.196, 17.261], [3.52, 2.663, 17.29]]}, "structure_after_r2SCAN": {"cell_angstrom": [10.5, 10.5, 30.0], "elements": "Si Si O O O O O Si O O Si O O O Si O O O Si O O Si Si O O O O Si O O O O Si O Si O Si O Si O O O O O Si O Si Si Si O O Si Si O O O O O O Si O O O O O Si O Si Si O Si O O O O Hf O Hf Hf Hf O O O O O O Hf Hf Hf O O O Hf Hf Hf O O O O O Hf O O O O Hf Hf O O Hf O Hf O O O Hf Hf O O O Hf Hf O O Hf O Hf Hf O Hf O Hf O O O O O O O O O O O O Ag O Ag Ag O Ag Ag Ag O O Ag Ag Ag Ag Ag Ag O O", "tags": "000111010100000011001001000110110001111011011111100000000101101100010110222122122112112112122112112122221111222212121212121111222122111111112222111111111111111111", "positions_angstrom": [[7.484, 8.54, 6.459], [7.099, 0.85, 6.447], [1.597, 6.34, 6.116], [4.048, 1.283, 14.703], [5.579, 4.835, 12.392], [7.956, 0.562, 11.75], [4.735, 9.194, 9.125], [3.674, 10.384, 11.36], [6.748, 2.186, 5.581], [0.101, 0.594, 11.259], [2.865, 2.581, 6.584], [6.34, 3.605, 7.691], [8.898, 7.745, 6.505], [1.711, 3.65, 6.147], [1.023, 4.974, 6.758], [5.766, 0.5, 7.347], [3.35, 6.126, 12.566], [6.155, 2.439, 11.483], [5.43, 6.338, 6.222], [4.28, 2.982, 5.944], [3.718, 1.113, 10.298], [6.027, 9.98, 8.597], [9.657, 0.68, 8.277], [9.868, 2.962, 11.618], [5.428, 6.012, 7.837], [2.886, 7.628, 8.073], [1.308, 4.886, 8.36], [4.594, 5.621, 13.463], [1.738, 6.484, 10.481], [9.919, 5.189, 6.566], [6.592, 0.466, 9.703], [8.879, 5.039, 12.847], [6.574, 5.019, 8.474], [10.076, 2.051, 9.072], [5.82, 3.424, 6.15], [1.697, 2.689, 10.464], [6.44, 0.863, 11.245], [5.271, 10.378, 11.846], [1.819, 6.299, 12.132], [6.456, 7.503, 5.793], [1.534, 0.353, 14.905], [9.972, 5.218, 10.384], [7.07, 8.876, 8.007], [1.051, 7.461, 12.892], [5.567, 3.905, 11.085], [6.52, 4.722, 10.044], [10.058, 4.537, 11.879], [3.014, 10.607, 14.294], [9.212, 10.238, 11.042], [3.097, 2.569, 8.183], [2.08, 8.963, 5.987], [1.762, 10.338, 6.818], [2.645, 7.499, 6.469], [8.332, 1.097, 7.467], [2.472, 10.2, 8.261], [7.482, 9.965, 5.647], [10.321, 6.966, 8.517], [2.892, 9.12, 10.614], [4.007, 6.961, 5.779], [0.636, 5.901, 9.461], [2.795, 0.188, 12.66], [2.395, 1.121, 6.063], [9.246, 10.075, 9.413], [4.123, 3.698, 10.37], [0.201, 0.15, 7.147], [9.241, 6.435, 7.396], [7.943, 5.784, 8.087], [0.221, 2.077, 10.586], [3.154, 8.936, 8.995], [9.212, 8.873, 11.865], [3.154, 2.534, 9.789], [5.884, 4.93, 5.495], [6.787, 4.594, 22.502], [6.789, 8.095, 22.496], [9.314, 1.101, 22.696], [1.316, 8.038, 20.45], [9.311, 8.099, 22.693], [5.53, 1.094, 24.08], [6.923, 1.086, 20.381], [10.78, 4.597, 24.091], [4.06, 8.091, 22.686], [5.097, 4.93, 19.362], [7.529, 6.352, 20.782], [1.54, 1.107, 22.498], [6.855, 8.884, 15.534], [2.729, 6.363, 20.844], [5.532, 4.592, 24.085], [9.253, 2.73, 18.698], [3.947, 9.667, 18.975], [6.82, 2.846, 24.459], [8.048, 4.362, 18.73], [1.536, 4.594, 22.508], [10.78, 8.098, 24.08], [4.936, 8.187, 15.696], [1.35, 4.679, 20.44], [4.381, 2.84, 24.514], [2.384, 8.085, 18.7], [2.523, 4.657, 18.814], [1.572, 9.849, 24.442], [6.772, 2.608, 15.448], [2.948, 9.845, 22.975], [1.538, 8.093, 22.498], [4.064, 1.097, 22.689], [4.381, 9.842, 24.5], [10.78, 9.749, 20.373], [1.428, 1.02, 20.29], [6.833, 4.47, 20.307], [7.889, 8.29, 18.659], [9.63, 6.352, 24.513], [10.784, 1.098, 24.083], [6.791, 1.104, 22.5], [2.944, 2.844, 22.988], [4.941, 7.797, 19.59], [6.82, 9.845, 24.447], [5.588, 2.616, 20.169], [8.196, 6.347, 22.985], [3.926, 3.079, 19.163], [9.312, 4.598, 22.705], [10.706, 6.337, 20.24], [4.382, 6.347, 24.511], [6.79, 8.251, 20.3], [8.199, 9.849, 22.983], [2.683, 2.899, 20.865], [5.347, 6.842, 14.177], [4.836, 2.887, 15.442], [8.067, 2.835, 20.87], [5.529, 8.092, 24.075], [2.944, 6.342, 22.987], [9.633, 9.848, 24.511], [3.783, 6.373, 18.762], [1.57, 6.349, 24.459], [8.196, 2.848, 22.99], [7.949, 9.853, 20.925], [10.631, 0.901, 18.558], [10.764, 2.982, 20.065], [5.6, 10.167, 19.952], [3.58, 9.137, 14.631], [4.288, 6.753, 16.935], [2.976, 1.085, 18.984], [2.722, 9.786, 20.84], [9.632, 2.847, 24.519], [6.82, 6.346, 24.452], [1.572, 2.844, 24.462], [4.06, 4.593, 22.702], [8.302, 6.928, 11.978], [4.174, 4.473, 14.516], [0.472, 9.535, 13.461], [9.309, 9.829, 18.694], [1.034, 4.879, 12.456], [0.826, 1.241, 16.613], [10.262, 7.024, 14.523], [7.935, 3.797, 14.248], [7.922, 1.231, 18.634], [10.123, 3.032, 16.982], [11.251, 7.61, 17.052], [6.951, 0.491, 15.735], [8.039, 9.013, 13.764], [9.249, 6.281, 18.546], [8.53, 7.747, 16.429], [9.813, 5.028, 16.22], [4.594, 9.575, 17.185], [4.305, 2.907, 17.275]]}, "run_times": ["melt and quench of 2 cells with the learned potential PET-MAD, 64 runs (162 atoms): 2,714 to 6,648 s each on 4 vCPUs (AMD EPYC, Intel Xeon).", "r²SCAN relaxation, 126 runs (162 atoms): 126 to 1,139 s each on 16 vCPUs (AMD EPYC, Intel Xeon).", "HSE06 single point, 3 runs (162 atoms): 479 to 527 s each on 16 vCPUs (AMD EPYC)."]}